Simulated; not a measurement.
{"formula": "BiCrO4", "space_group": "Cmmm", "property": "band gap", "method": {"name": "HSE06, without phonons or spin–orbit coupling, but for the values that name the coupling", "program": "dft", "known_error": "In our tests on 44 magnetic insulators of 3d metals, HSE06 missed the measured gap, mostly an edge of absorption, by 0.7 eV on average, and was usually too wide."}, "notes": ["Whether the gap is direct is judged in the zone of the magnetic cell, which is twice as large as the crystal's primitive cell and folds its bands.", "HSE06 can hold up moments and open a false gap in a compound that is really a metal, as many with one d electron or a mixed valence are.", "That is with the moments along c, and is only an estimate, since a magnet's band edges may be other states in the two methods.", "The remaining notes are on the crystal's structure and ground state.", "r²SCAN+U can choose the wrong magnetic order, or give one to a crystal that really has none."], "caution": "The crystal's structure or ground state is in some doubt; see the notes after the results.", "values": {"band_gap_eV": 1.21, "gap_type": "indirect", "least_direct_gap_eV": 1.37, "band_gap_with_spin_orbit_eV": 1.24, "sizes_of_the_largest_moments_within_atomic_spheres_μB": {"Cr": 2.45}}, "structure": {"cell": {"a": 6.545, "b": 6.675, "c": 3.232}, "sites": [["Bi", "2a", 0, 0, 0], ["Cr", "2c", 0.5, 0, 0.5], ["O", "4g", 0.3169, 0, 0], ["O", "4j", 0, 0.2044, 0.5]], "relaxed_in": "r²SCAN+U (U = 1 eV on Cr)", "starting_structure": "a calculated one from the Open Quantum Materials Database"}, "ground_state": {"method": "r²SCAN+U", "program": "dft", "energy_above_hull_meV_per_atom": 145, "band_gap_eV": 0.11, "band_gap_with_spin_orbit_eV": 0.14, "magnetic_order": "antiferromagnetic"}, "notes_on_the_results": {"notes": ["The gap with spin–orbit coupling is HSE06's, plus the 0.03 eV that the coupling adds to the gap in r²SCAN+U on this structure.", "The coupling changes the ground state's gap by at most a third, and on average narrows its direct gaps by under a third of the least one, so the bands are taken not to be inverted by it.", "The remaining notes are on the crystal's structure and ground state.", "Another structure of this formula, one built by analogy with a form of BiVO₄, in space group I4_1/a, lies 83 meV per atom below the crystal.", "In its magnetic order, a distortion shifts atoms by up to 0.01 Å, which is averaged out in the structure that is given."]}, "run_times": {"this_property": ["HSE06 single point with band energies, 2 runs (12 atoms, 70 k-points, spin-polarised): 27 s (bands at 7 k-points) and 47 s (bands at 6 k-points) on 16 vCPUs (Intel Xeon)."]}}